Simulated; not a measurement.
{"material": "amorphous Hf₀.₇Ga₀.₃O₁.₈₅ on InGaP₂", "family": "amorphous insulators on silicon, germanium and other cubic channels", "design": {"channel": "InGaP2", "host": "Hf", "guest": "Ga", "share": 0.3, "nitrogen": 0}, "what": "one cell of amorphous Hf₀.₇Ga₀.₃O₁.₈₅", "formula": "Ga12Hf28O74", "method": "Quenched from the melt with the learned potential PET-MAD, which also gave the vibrations, and relaxed with its cell in r²SCAN (our DFT code). The gap with vibrations is from one snapshot, so its difference from the gap at rest is noisy. A gap is at Γ. It passes over one filled level for every 20 anions, and up to as many empty ones that are spread over fewer than ten atoms. The optical permittivity is from r²SCAN in VASP.", "check_against_measurements": {"summary": "This method failed its check, against internal photoemission from one group on 12 channels and photoemission from seven groups on silicon. Between channels, a change in the insulator's conduction edge over the channel's valence edge was 0.68 eV off (root mean square), where 0.5 was allowed and predicting no change gives 0.70. A change of insulator was 0.69 eV off for electrons, against 0.64, and 0.87 for holes, against 0.92. Without silica, both were about twice as far off as predicting no change. Against internal photoemission, the conduction edges of insulators other than silica lay 0.5 eV too low on silicon, on average, and 0.5 eV too high on germanium. Barriers for holes were 0.7 eV too high on average, and Al₂O₃'s and HfO₂'s on silicon 0.9 to 2.3 eV too high. Nine of the alloy channels weren't compared, SiGe among them. The channel's gap, which the barrier for electrons subtracts, is unchecked, as are the density, the permittivity and the bonds.", "properties": {}}, "caveats": ["By our own rule, a cell is partly crystallised if its cations' strongest Bragg peak is over half a perfect crystal's. Glassy ones have 0.15 to 0.4 of it, and some lie between.", "The hybrid's gaps of these glasses can miss those of real films by about 2 eV either way. Silica's is 9.9 eV against a measured 8.9 (Afanas'ev and Stesmans, 2000)."], "quench_ps": 13.8, "partly_crystallised": false, "density_g_cm3": 8.077, "optical_permittivity_zz": 3.967, "gap_ev": {"r2scan": 4.23, "hse06": 5.325, "dielectric_dependent_pbe0": 6.093, "dielectric_dependent_pbe0_with_vibrations": 5.817}, "cations": {"Ga": {"anions_around": 4.5, "median_bond_angstrom": 1.881}, "Hf": {"anions_around": 6.643, "median_bond_angstrom": 2.122}}, "largest_force_left_ev_angstrom": 0.012, "structure_from_learned_potential": {"lattice_angstrom": [[11.301, 0.0, 0.0], [0.0, 11.301, 0.0], [0.0, 0.0, 11.301]], "sites_fractional": [["O", 0.4992, 0.6695, 0.6269], ["O", 0.7204, 0.9938, 0.0623], ["O", 0.3344, 0.1554, 0.7007], ["Hf", 0.6797, 0.6064, 0.5754], ["O", 0.0799, 0.8881, 0.987], ["Hf", 0.1933, 0.1243, 0.5872], ["Hf", 0.9659, 0.0413, 0.284], ["O", 0.2613, 0.7226, 0.5989], ["Hf", 0.485, 0.1032, 0.5854], ["O", 0.8704, 0.8318, 0.9114], ["O", 0.3719, 0.502, 0.4633], ["O", 0.4837, 0.3682, 0.2609], ["O", 0.6256, 0.5711, 0.4046], ["O", 0.2742, 0.2779, 0.3173], ["O", 0.7048, 0.3624, 0.3458], ["Hf", 0.7916, 0.523, 0.3212], ["Ga", 0.384, 0.665, 0.5022], ["Hf", 0.9681, 0.551, 0.6318], ["O", 0.9853, 0.7389, 0.5435], ["Hf", 0.198, 0.4282, 0.4279], ["O", 0.0295, 0.0882, 0.8838], ["Ga", 0.9494, 0.7446, 0.383], ["Ga", 0.5595, 0.8211, 0.652], ["Hf", 0.1315, 0.172, 0.0268], ["O", 0.314, 0.8461, 0.8352], ["O", 0.9617, 0.5966, 0.3082], ["O", 0.9183, 0.9201, 0.1488], ["O", 0.1172, 0.3097, 0.1347], ["Hf", 0.3598, 0.2078, 0.8754], ["O", 0.1447, 0.0546, 0.1764], ["O", 0.1014, 0.7751, 0.7732], ["O", 0.4095, 0.6349, 0.894], ["Ga", 0.1177, 0.8053, 0.6061], ["O", 0.8019, 0.1232, 0.8738], ["O", 0.6107, 0.4422, 0.5975], ["O", 0.3336, 0.0852, 0.4788], ["Hf", 0.9245, 0.2359, 0.7823], ["O", 0.9794, 0.3407, 0.9111], ["Ga", 0.9798, 0.3005, 0.2225], ["O", 0.3185, 0.2259, 0.0643], ["O", 0.9539, 0.1397, 0.1109], ["Ga", 0.3237, 0.6416, 0.0419], ["O", 0.4727, 0.951, 0.6774], ["O", 0.6565, 0.1711, 0.2271], ["O", 0.7997, 0.2272, 0.5394], ["Hf", 0.3254, 0.3718, 0.166], ["Hf", 0.5585, 0.065, 0.112], ["Ga", 0.4838, 0.4855, 0.9026], ["Ga", 0.6825, 0.3004, 0.6288], ["O", 0.0354, 0.5129, 0.0411], ["O", 0.2772, 0.4778, 0.0287], ["O", 0.6889, 0.5312, 0.1779], ["Hf", 0.1431, 0.453, 0.9005], ["O", 0.5959, 0.181, 0.7041], ["Hf", 0.2756, 0.094, 0.3078], ["Hf", 0.7375, 0.7019, 0.8747], ["O", 0.1543, 0.9588, 0.6511], ["O", 0.557, 0.2454, 0.4815], ["O", 0.167, 0.293, 0.5411], ["O", 0.112, 0.5356, 0.535], ["O", 0.5637, 0.2272, 0.0428], ["O", 0.1861, 0.652, 0.9367], ["O", 0.6059, 0.8201, 0.8136], ["O", 0.6103, 0.0272, 0.4749], ["Hf", 0.0117, 0.6997, 0.9431], ["Ga", 0.6823, 0.8884, 0.4116], ["O", 0.4542, 0.6704, 0.1467], ["O", 0.7355, 0.3516, 0.9959], ["O", 0.7918, 0.7554, 0.3283], ["O", 0.2754, 0.7781, 0.1212], ["O", 0.6241, 0.5709, 0.9139], ["Hf", 0.1323, 0.8644, 0.1697], ["O", 0.8326, 0.5456, 0.5017], ["Ga", 0.5862, 0.6068, 0.0811], ["O", 0.2622, 0.9088, 0.2967], ["Hf", 0.4686, 0.9148, 0.8805], ["O", 0.0438, 0.7152, 0.1269], ["O", 0.8567, 0.6013, 0.9616], ["Hf", 0.6413, 0.349, 0.1549], ["O", 0.0357, 0.872, 0.331], ["O", 0.2637, 0.0569, 0.9261], ["O", 0.0314, 0.3714, 0.3685], ["O", 0.6847, 0.7422, 0.0545], ["O", 0.4287, 0.0488, 0.2335], ["Hf", 0.8929, 0.0047, 0.9839], ["O", 0.9539, 0.3736, 0.6431], ["O", 0.4795, 0.9059, 0.054], ["Hf", 0.6506, 0.2307, 0.8801], ["O", 0.1956, 0.2791, 0.8811], ["Hf", 0.9797, 0.2581, 0.5006], ["O", 0.7897, 0.6358, 0.7147], ["O", 0.0916, 0.1052, 0.4163], ["O", 0.4329, 0.7624, 0.3887], ["O", 0.866, 0.4057, 0.1781], ["O", 0.0175, 0.1541, 0.6491], ["Hf", 0.159, 0.9437, 0.838], ["Hf", 0.5324, 0.4173, 0.4229], ["Hf", 0.2713, 0.6671, 0.7771], ["Ga", 0.0734, 0.5652, 0.1908], ["O", 0.8044, 0.9964, 0.3576], ["Ga", 0.8766, 0.4419, 0.008], ["O", 0.6041, 0.8893, 0.2604], ["O", 0.486, 0.336, 0.8428], ["O", 0.4996, 0.4495, 0.0649], ["O", 0.7648, 0.3223, 0.7692], ["O", 0.0242, 0.5618, 0.8019], ["O", 0.2584, 0.4957, 0.7707], ["Hf", 0.7522, 0.8472, 0.1698], ["Hf", 0.4166, 0.8375, 0.2325], ["O", 0.2109, 0.5072, 0.2578], ["O", 0.8939, 0.2006, 0.3352], ["Hf", 0.71, 0.1637, 0.3927], ["O", 0.6798, 0.796, 0.5454], ["O", 0.5097, 0.0857, 0.8997]]}, "structure_after_r2scan": {"lattice_angstrom": [[11.274, -0.048, 0.117], [-0.048, 11.361, -0.141], [0.117, -0.141, 11.269]], "sites_fractional": [["O", 0.4933, 0.6707, 0.6289], ["O", 0.7226, 0.9927, 0.0654], ["O", 0.332, 0.1563, 0.6995], ["Hf", 0.6776, 0.6061, 0.5798], ["O", 0.0844, 0.8836, 0.9849], ["Hf", 0.1909, 0.1262, 0.5875], ["Hf", 0.9675, 0.0411, 0.2838], ["O", 0.2615, 0.7228, 0.5955], ["Hf", 0.4826, 0.1015, 0.5851], ["O", 0.8711, 0.832, 0.9125], ["O", 0.3712, 0.5013, 0.4626], ["O", 0.4846, 0.3666, 0.2632], ["O", 0.6234, 0.5703, 0.4102], ["O", 0.2737, 0.2801, 0.3139], ["O", 0.7037, 0.3635, 0.3479], ["Hf", 0.7916, 0.524, 0.3235], ["Ga", 0.3856, 0.6645, 0.4987], ["Hf", 0.9649, 0.5504, 0.6338], ["O", 0.9846, 0.7401, 0.5432], ["Hf", 0.197, 0.4278, 0.4276], ["O", 0.033, 0.084, 0.8841], ["Ga", 0.9499, 0.7467, 0.3838], ["Ga", 0.5571, 0.8215, 0.6558], ["Hf", 0.1334, 0.1715, 0.0271], ["O", 0.3155, 0.8412, 0.8341], ["O", 0.9621, 0.5974, 0.3083], ["O", 0.9221, 0.9206, 0.1464], ["O", 0.116, 0.3116, 0.1331], ["Hf", 0.3615, 0.2069, 0.8744], ["O", 0.1455, 0.0556, 0.1751], ["O", 0.1032, 0.7721, 0.7711], ["O", 0.4099, 0.6294, 0.889], ["Ga", 0.1183, 0.8037, 0.6055], ["O", 0.8023, 0.1249, 0.876], ["O", 0.6086, 0.4423, 0.602], ["O", 0.3322, 0.0871, 0.477], ["Hf", 0.9213, 0.2365, 0.7811], ["O", 0.9789, 0.3421, 0.9074], ["Ga", 0.9765, 0.3, 0.2208], ["O", 0.3194, 0.2273, 0.0624], ["O", 0.9547, 0.1403, 0.1105], ["Ga", 0.3235, 0.6415, 0.0372], ["O", 0.4733, 0.9532, 0.6802], ["O", 0.661, 0.1725, 0.2257], ["O", 0.797, 0.2275, 0.5384], ["Hf", 0.3284, 0.3754, 0.1637], ["Hf", 0.5605, 0.0676, 0.1112], ["Ga", 0.4851, 0.4844, 0.9066], ["Ga", 0.6788, 0.3013, 0.6303], ["O", 0.0345, 0.5133, 0.0401], ["O", 0.2783, 0.4769, 0.0247], ["O", 0.6884, 0.5323, 0.1821], ["Hf", 0.1444, 0.4515, 0.8965], ["O", 0.5928, 0.181, 0.704], ["Hf", 0.2763, 0.0972, 0.3065], ["Hf", 0.7373, 0.7036, 0.8792], ["O", 0.1541, 0.9592, 0.6503], ["O", 0.555, 0.2434, 0.4824], ["O", 0.1666, 0.2934, 0.5401], ["O", 0.1095, 0.5363, 0.535], ["O", 0.565, 0.2287, 0.0459], ["O", 0.1871, 0.6477, 0.9318], ["O", 0.6038, 0.8185, 0.8167], ["O", 0.6099, 0.0256, 0.4755], ["Hf", 0.0136, 0.6986, 0.9428], ["Ga", 0.6811, 0.8855, 0.4139], ["O", 0.4522, 0.6709, 0.1449], ["O", 0.7355, 0.3548, 0.9956], ["O", 0.7923, 0.7561, 0.3294], ["O", 0.278, 0.7803, 0.1147], ["O", 0.6247, 0.5714, 0.9189], ["Hf", 0.134, 0.8654, 0.1658], ["O", 0.8305, 0.5454, 0.5035], ["Ga", 0.5881, 0.606, 0.0862], ["O", 0.2636, 0.9122, 0.292], ["Hf", 0.4659, 0.9167, 0.8826], ["O", 0.0478, 0.714, 0.1274], ["O", 0.856, 0.6034, 0.9634], ["Hf", 0.6438, 0.3492, 0.1581], ["O", 0.0348, 0.8739, 0.3302], ["O", 0.2695, 0.0536, 0.9232], ["O", 0.03, 0.3705, 0.3688], ["O", 0.6853, 0.743, 0.0608], ["O", 0.4319, 0.0557, 0.2349], ["Hf", 0.8924, 0.0058, 0.9834], ["O", 0.952, 0.3743, 0.6422], ["O", 0.4819, 0.9071, 0.0548], ["Hf", 0.6504, 0.2302, 0.8812], ["O", 0.1974, 0.2773, 0.882], ["Hf", 0.9787, 0.2576, 0.4991], ["O", 0.7888, 0.6363, 0.7173], ["O", 0.0903, 0.1064, 0.4155], ["O", 0.4315, 0.7634, 0.3869], ["O", 0.8634, 0.4042, 0.1787], ["O", 0.0145, 0.1547, 0.6472], ["Hf", 0.1619, 0.9405, 0.8362], ["Hf", 0.532, 0.4149, 0.426], ["Hf", 0.2754, 0.6631, 0.7711], ["Ga", 0.0759, 0.5653, 0.1901], ["O", 0.8023, 0.9957, 0.3537], ["Ga", 0.8766, 0.4451, 0.0077], ["O", 0.603, 0.8876, 0.2636], ["O", 0.4875, 0.3349, 0.8459], ["O", 0.4977, 0.4492, 0.0694], ["O", 0.7632, 0.3215, 0.7691], ["O", 0.0229, 0.5606, 0.8023], ["O", 0.2555, 0.4925, 0.762], ["Hf", 0.7547, 0.8502, 0.1736], ["Hf", 0.4177, 0.8365, 0.2312], ["O", 0.2119, 0.5082, 0.2576], ["O", 0.893, 0.1994, 0.3341], ["Hf", 0.7085, 0.1621, 0.3918], ["O", 0.6778, 0.7952, 0.5475], ["O", 0.513, 0.0861, 0.9023]]}, "run_times": ["r²SCAN and HSE06 on the channel's crystal in our DFT code (8 atoms): 85 s on 16 vCPUs (Intel Xeon).", "melt, quench and vibrations of the glass with PET-MAD, 6 runs (114 atoms): 1,248 to 3,515 s each on 4 vCPUs (AMD EPYC, Intel Xeon).", "r²SCAN relaxation of the glass in our DFT code, 6 runs (114 atoms): 141 to 385 s each on 16 vCPUs (AMD EPYC).", "levels of the glass in our DFT code, once with HSE06 and twice with dielectric-dependent PBE0, 6 runs (114 atoms): 635 to 1,113 s each on 16 vCPUs (AMD EPYC, Intel Xeon).", "melt and quench of the insulator on the channel with PET-MAD, 10 runs (234 atoms): 685 to 1,443 s each on 16 vCPUs (AMD EPYC, Intel Xeon).", "r²SCAN relaxation of the stack in our DFT code, 10 runs (234 atoms): 207 to 886 s each on 16 vCPUs (AMD EPYC, Intel Xeon)."]}